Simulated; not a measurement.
{"formula": "Cr2GaC", "space_group": "P6_3/mmc", "property": "relaxed structure and ground state", "method": {"name": "MS2", "program": "VASP 6.6.1", "in_general": "The crystal is relaxed with density functional theory in VASP, a plane-wave PAW code, using MS2, a meta-GGA functional, with spin. DFT starts from a learned potential's guess (PET-MAD or PET-OMat) where that lies near the starting structure, and from the starting structure too where the guess goes far. A few collinear magnetic orders are tried wherever a moment survives, and the relaxation keeps the starting symmetry unless such an order lowers it. All this is at 0 K, for perfectly ordered crystals, without zero-point energy, spin–orbit coupling, a Hubbard U or long-range dispersion forces. VASP gives the energies, forces and stresses, and our own optimiser moves the atoms and the cell, with the stress corrected for the finite cutoff. In our tests, runs on one structure settled in states up to 0.17 eV per atom apart, and volumes were up to 8% too small.", "caveats": ["In our tests on magnetic metals, MS2's runs in VASP on one structure settled in states up to 0.17 eV per atom apart."]}, "values": {"volume_Å3_per_atom": 11.74, "density_g_per_cm3": 6.57, "formation_energy_eV_per_atom": -0.073, "band_gap_eV": 0.0, "magnetic_order": "antiferromagnetic", "net_spin_moment_μB_per_formula_unit": 0.0, "largest_atomic_spin_moment_μB": 1.7}, "structure": {"cell": {"a": 2.951, "c": 12.455}, "sites": [["Cr", "4f", "1/3", "2/3", 0.5839], ["Ga", "2c", "1/3", "2/3", 0.25], ["C", "2a", 0, 0, 0]], "relaxed_in": "MS2", "starting_structure": "a calculated one from the Materials Project", "before_relaxation": {"space_group": "P6_3/mmc", "cell": {"a": 2.843, "c": 12.421}, "sites": [["Cr", "4f", "1/3", "2/3", 0.5855], ["Ga", "2c", "1/3", "2/3", 0.25], ["C", "2a", 0, 0, 0]]}}, "notes_on_the_results": {"notes": ["Relaxed Cr₂GaC: space group P6_3/mmc, 8 atoms in the primitive cell, 11.74 Å³ per atom, 6.57 g/cm³", "Neighbours: Cr has 3 C at 2.00 Å, 3 Ga at 2.68 Å and 9 Cr (3 at 2.70 and 6 at 2.95 Å). Ga has 6 Cr at 2.68 Å and 6 Ga at 2.95 Å [anticuboctahedron]. C has 6 Cr at 2.00 Å [CCr₆ octahedron, angles 85 to 95°].", "Formation energy: −0.073 eV per atom, from antiferromagnetic bcc Cr (space group Im-3m), α-Ga (space group Cmce) and graphite (space group P6_3/mmc).", "Magnetism: antiferromagnetic, with no net moment. Spins are opposed in all of the Cr–Cr pairs at 2.70 Å and in none at 2.95 Å. The spins form (001) layers 2.1 to 4.1 Å apart, two up and two down. The moments within atomic spheres, whose radii are about 0.4 of each atom's shortest bond and so grow with it, are Cr ±1.70, Ga ±0.07 μB.", "This is the lowest state found from 22 collinear starts. On one structure close to the final one, rougher runs with fewer k-points give the states these energies in meV per Cr, by the share of Cr–Cr pairs that are opposed: this order (all at 2.70 Å and none at 4.14 Å), −150; all at 2.70 Å and all at 4.14 Å, −59; 1/3 at 2.70 Å and none at 4.14 Å, −57; 2/3 at 2.70 Å and all at 4.14 Å (1.2 μB on Cr), −43; parallel (1.0 μB on Cr), 0. With each relaxed and with the full k-points, this state lies 108 meV per Cr below parallel spins. The list leaves out further states, from +71 up.", "Band gap (MS2): none, so it is a metal. The density of states at the Fermi level, averaged over about 0.1 eV, is 0.32 per eV per atom."]}, "run_times": {"this_calculation": ["VASP, MS2 single point, 20 runs (8 atoms, light settings): from 1.9 min (363 k-points) to 15 min (363 k-points, spin-polarised) on 4 vCPUs (AMD EPYC), summing to 2.0 h.", "VASP, MS2 single point, 13 runs (spin-polarised): from 7.1 min to 38 min (both of those: 8 atoms, 784 k-points) on 16 vCPUs, summing to 3.5 h.", "The learned potential PET-OMat, finite-difference Hessian to precondition DFT's relaxation, 12 runs: from 7 s to 14 s (both of those: 8 atoms) on 4 vCPUs, summing to 2.3 min.", "VASP, MS2 relaxation, 11 runs (spin-polarised): from 14 min (8 atoms, 784 k-points, 3 steps) to 5.0 h (16 atoms, 100 k-points, 8 steps) on 16 vCPUs, summing to 12 h.", "VASP, MS2 relaxation (16 atoms, 240 k-points, spin-polarised, 3 steps): 53 min on 32 vCPUs (AMD EPYC).", "VASP, MS2 single point with band energies (8 atoms, 784 k-points, bands at 125 k-points, spin-polarised): 12 min on 16 vCPUs (Intel Xeon).", "Together these used 292 vCPU-hours."]}}